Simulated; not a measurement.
{"formula": "ZrCu2Zn", "space_group": "P6_3/mmc", "property": "optical response and colour of a metal", "method": {"name": "r²SCAN", "program": "dft", "known_error": "In our tests on 21 metals, its reflectance near 633 nm missed the measured one by 4 percentage points in the median, but by 19 to 28 in copper, TiN and AuAl₂, and in an earlier test by 38 in VN."}, "notes": ["The spectrum is that of independent particles, without local fields or spin–orbit coupling. The free electrons' damping isn't calculated, but taken as 0.1 eV. The transitions between bands are smeared by 0.1 eV, and their lifetimes, which would smooth peaks and dips, are left out.", "A reflectance is a flat surface's at normal incidence, and the colour is that of its mirror reflection in daylight. They and ε are means over polarisations. The film is free-standing and has that mean ε, and the sunlight is AM1.5G. The sphere is far smaller than the wavelength, and a value for a range is a mean over photon energy. The dip is the lowest clear local minimum from 390 to 750 nm, and its place is only rough.", "r²SCAN puts the filled d bands of Cu too high, so any transitions from them begin too low, in a true metal by some tenths of an eV.", "The lowest plasmon is taken as the first energy at which ε₁ rises through zero with an ε₂ under 2, or under 5 if that zero is sharp. The strongest peak of energy loss can lie far higher. Over 8 eV ε₁ often grazes zero, so the plasmon can be many eV wide, and another zero could have counted. Its energy hasn't been tested against measurement."], "values": {"unscreened_plasma_energy_of_free_electrons_eV": 4.1, "least_unscreened_plasma_energy_over_polarisations_eV": 3.43, "polarisation_of_plasmon_and_onset": "across c", "lowest_plasmon_eV": 14.25, "interband_onset_eV": null, "reflectance_percent": {"450 nm": 47, "550 nm": 49, "633 nm": 44, "650 nm": 43}, "permittivity_at_633_nm": {"ε1": 7.6, "ε2": 15}, "dip_in_reflectance": {"wavelength_nm": 720, "reflectance_percent": 39}, "interband_ε2": {"0.5 eV": 48, "0.75 eV": 33, "1 eV": 24, "1.25 eV": 18, "1.5 eV": 15, "2 eV": 15, "3 eV": 15, "5 eV": 9.9}, "colour_CIELAB": {"L*": 74, "a*": -4, "b*": 0, "C*": 4}, "sunlight_absorbed_by_an_opaque_piece_percent": 47, "daylight_through_a_10_nm_film_percent": 25, "width_of_hyperbolic_range_eV": 0.0, "absorption_of_a_small_sphere_in_water_um2_per_um3": {"400 to 700 nm": 14, "700 to 1350 nm": 8.2}, "mean_interband_ε2_from_800_to_2500_nm": 26}, "structure": {"cell": {"a": 4.194, "c": 7.903}, "sites": [["Zr", "2c", "1/3", "2/3", 0.25], ["Cu", "4f", "1/3", "2/3", 0.5868], ["Zn", "2a", 0, 0, 0]], "relaxed_in": "r²SCAN", "starting_structure": "a calculated one from the Open Quantum Materials Database"}, "ground_state": {"method": "r²SCAN", "program": "dft", "energy_above_hull_meV_per_atom": 12, "magnetic_order": "none"}, "notes_on_the_results": {"notes": ["The free electrons' plasma energy is 4.10 eV (4.4 across c and 3.4 along c). The plasmon is given for light polarised across c, where the crystal conducts best. That polarisation's ε₁ first rises through zero at 1.59 eV, but with an ε₂ of 11 that is too damped to count as a plasmon. The lowest zero that is sharp, or has little loss, is the plasmon at 14.25 eV.", "Up to 8 eV, the mean ε₂ of the transitions between bands has local peaks of 18 at 2.3 eV and 12 at 4.6 eV. For light polarised across c, the ε₂ of the transitions between bands is already over 1 at 0.3 eV, the lowest energy that is looked at, so no onset is given. A clear window, in which it stays under 1 just above the plasmon, is looked for only where the plasmon lies under 5 eV.", "Between 0.5 and 5 eV, a small sphere of it in water absorbs with its most prominent peak at 3.92 eV, where its cross-section for each volume is 42 μm² per μm³ and ε is −1.5 + 7.7i for the polarisation that absorbs most. By 5 eV that cross-section has risen further, to 52. The sphere's plasmon needs ε₁ near −3.5 and a small ε₂.", "From 4.49 eV to 4.87 eV, ε₁ is negative for one polarisation and positive for another, and that is the widest of several such stretches. But to count as hyperbolic it has to be larger in size than ε₂ in both, and no such range is 0.05 eV wide. Within that stretch it comes nearest at 4.61 eV, where ε is 2.7 + 11i across c and −3.7 + 15i along c.", "The remaining notes are on the crystal's structure and ground state.", "The crystal lies 12 meV per atom above another structure of this formula, a measured one (COD 1524552) in space group Fm-3m."]}, "run_times": {"this_property": ["r²SCAN single point with independent-particle optics (8 atoms, 726 k-points, 111 bands, k·p interpolation between the k-points): 99 s on 4 vCPUs (Intel Xeon)."]}}